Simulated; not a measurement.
{"formula": "(SeBr3)(IBr2)", "space_group": "P-1", "property": "Bader charges", "method": {"name": "r²SCAN+rVV10, with Bader's analysis of the density", "program": "our DFT code", "known_error": "In our tests on over 100 crystals, our DFT code's and VASP's mean charges of an element differed by 0.01 e in the median, and by about 0.3 e at most, in perchlorates, where our DFT code's match a calculation with all the electrons."}, "notes": ["Sites are numbered by element in the order of the structure's list, and are given only where an element's atoms differ by 0.05 e or more.", "A Bader charge is not an oxidation state: in a salt it's usually smaller, and in an alloy it also counts how the atoms share the space.", "Our own script averages the atoms' charges, and gives any maximum of the density on a bond between two like atoms of a non-metal or metalloid to those atoms.", "The values leave out spin–orbit coupling.", "The remaining notes are on the crystal's structure and ground state.", "With spin–orbit coupling a gap in r²SCAN+rVV10 is usually too narrow, so it needn't be nearer the real one than the gap without."], "caution": "The crystal's structure or ground state is in some doubt; see the notes after the results.", "structure": {"cell": {"a": 5.989, "b": 9.537, "c": 10.335, "alpha": 107.5, "beta": 77.2, "gamma": 69.2}, "sites": [["Se", "2i", 0.2646, 0.2345, 0.8672], ["I", "1a", 0, 0, 0], ["I", "1g", 0, 0.5, 0.5], ["Br", "2i", 0.1747, 0.7304, 0.5422], ["Br", "2i", 0.0517, 0.2246, 0.7032], ["Br", "2i", 0.3302, -0.006, 0.2869], ["Br", "2i", 0.4769, 0.7454, 0.8895], ["Br", "2i", 0.3384, 0.4632, 0.866]], "relaxed_in": "r²SCAN+rVV10", "starting_structure": "a calculated one from the Alexandria database"}, "values": {"mean_charges_e": {"Se": 0.63, "I": 0.24, "Br": -0.17}, "charges_of_unlike_sites_e": {"Br1": -0.29, "Br2": -0.11, "Br3": -0.05, "Br4": -0.33, "Br5": -0.1}, "mean_basin_volumes_Å3": {"Se": 21.3, "I": 42.6, "Br": 35.5}}, "ground_state": {"method": "r²SCAN+rVV10", "program": "our DFT code", "energy_above_hull_meV_per_atom": 29, "magnetic_order": "none"}, "notes_on_the_results": {"notes": ["The remaining notes are on the crystal's structure and ground state.", "The crystal's relaxation moved far from the starting structure.", "In our tests on crystals of molecules, so narrow a gap in r²SCAN+rVV10 was typically 25 to 40% narrower than HSE06's, which may itself be too narrow."]}, "run_times": {"this_property": ["Our DFT code, r²SCAN+rVV10 single point with Bader charges (14 atoms, 96 k-points): 24 s on 16 vCPUs (Intel Xeon)."]}}